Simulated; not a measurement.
{"formula": "Li2Ni5O10", "space_group": "C2/m", "property": "refractive index and optical absorption", "method": {"name": "r²SCAN+U by independent particles, moved to HSE06's gap, without excitons, local fields, phonons or spin–orbit coupling", "program": "dft", "known_error": "We have no test on magnets, and in our tests on 54 other crystals with direct gaps over 1.2 eV, it missed the refractive index measured below the gap by 3% on average."}, "notes": ["The onsets share the error of HSE06's gap. In our tests on 44 magnetic insulators of 3d metals, HSE06 missed the measured gap, mostly an edge of absorption, by 0.7 eV on average, and was usually too wide.", "Coordinates of k are in the reciprocal axes of the conventional cell.", "The remaining notes are on the crystal's structure and ground state.", "In our tests on oxides, the gap in r²SCAN with a U missed measured ones by 0.5 eV on average, and was about as often too wide as too narrow.", "r²SCAN+U can choose the wrong magnetic order, or give one to a crystal that really has none."], "caution": "Some of these results are doubtful; see the notes after them.", "structure": {"cell": {"a": 4.94, "b": 13.832, "c": 5.14, "beta": 108.39}, "sites": [["Li", "4g", 0, 0.1136, 0], ["Ni", "2c", 0, 0, 0.5], ["Ni", "4h", 0, 0.1999, 0.5], ["Ni", "4h", 0, 0.4004, 0.5], ["O", "4i", 0.2588, 0, 0.3057], ["O", "8j", 0.2035, 0.1011, 0.7111], ["O", "8j", 0.2371, 0.3012, 0.6943]], "relaxed_in": "r²SCAN+U (U = 2.4 eV on Ni)", "starting_structure": "a calculated one from the Alexandria database"}, "values": {"refractive_index_at_long_wavelengths": 2.56, "electronic_permittivity": 6.53, "refractive_index_at_589_nm": 2.82, "refractive_index_at_589_nm_by_polarisation": {"nearly perpendicular to the ab plane": 2.36, "at 7° from a": 3.0, "along b": 3.04}, "birefringence_at_long_wavelengths": 0.547, "birefringence_at_589_nm": 0.682, "abbe_number": null, "onset_of_direct_absorption_at_1_per_μm_eV": 2.42, "onset_above_band_gap_eV": 0.18, "onset_of_direct_absorption_at_10_per_μm_eV": 3.58, "direct_absorption_at_589_nm_per_μm": 0, "efficiency_of_an_ideal_solar_cell_0.5_μm_thick_by_direct_absorption_percent": 12.7}, "ground_state": {"method": "r²SCAN+U", "program": "dft", "energy_above_hull_meV_per_atom": 53, "magnetic_order": "ferromagnetic", "kind_of_order_is_decided_in_this_method": false}, "notes_on_the_results": {"notes": ["Every transition is moved up by 1.47 eV, which makes the least direct gap 2.42 eV, as in HSE06. The band gap in HSE06 is 2.25 eV, and without phonons nothing is absorbed between the two.", "The transition across r²SCAN+U's least direct gap, at a point near k = (0.14, 0.4, 0.25), is forbidden or nearly so: its Kane energy 2|p|²/m is under 0.01 eV. The first transition at that point whose mean Kane energy is 1 eV or more lies 1.90 eV higher.", "The polarisations' onsets lie close together: their spread, from where one reaches 1 per μm to where all do, is 0.06 eV.", "Up to 9 eV, the mean ε₂, smoothed by 0.1 eV, has peaks of 1.6 at 2.7 eV and 15 at 4.6 eV.", "The mean index rises by 0.3178 from 656 to 486 nm, for an Abbe number of 5.7, which doesn't count, since the crystal absorbs at or near those wavelengths.", "Sunlight (AM1.5G) offers 9.8 mA/cm² above the band gap of 2.25 eV, of which a film 500 nm thick on a mirror, with no reflection at its front, absorbs 7.1 by direct transitions. With only the radiative loss of a perfect absorber with that gap, a film's efficiency would be 12.7%. That is as uncertain as the absorption near the edge.", "The shift exceeds the gap that it corrects, so the strength of the absorption near the edge is uncertain. Where that absorption is strong, the index is uncertain too, even at long wavelengths. In a magnet one shift for all transitions is crude, and those within an ion's own shell, which colour many such crystals, are missing.", "The remaining notes are on the crystal's structure and ground state.", "Learned potentials relaxed some other structures of this formula and put them higher, and DFT didn't calculate them, so one may still be lower.", "The magnetic order is undecided, since the lowest states are too close to rank with confidence."]}, "run_times": {"this_property": ["HSE06 single point with band energies (17 atoms, 48 k-points, bands at 4 k-points, spin-polarised): 69 s on 16 vCPUs (Intel Xeon).", "r²SCAN+U single point with independent-particle optics (17 atoms, 240 k-points, 146 bands, k·p interpolation between the k-points, spin-polarised): 2.1 min on 16 vCPUs (Intel Xeon).", "r²SCAN+U single point with independent-particle optics (17 atoms, 240 k-points, 1 k-point for the optics, 46 empty bands, spin-polarised): 71 s on 16 vCPUs (Intel Xeon).", "Together these used 71 vCPU-minutes."]}}